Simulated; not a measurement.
{"formula": "La2ZnTiO6", "space_group": "P2_1/c", "property": "spin–orbit splittings at the band edges", "method": {"name": "r²SCAN with spin–orbit coupling", "program": "dft", "known_error": "In our tests on 11 semiconductors with no atom heavier than tellurium, r²SCAN's split-off energies were typically 5% under the measured ones (in Carrier and Wei, arXiv:cond-mat/0403409), while its gaps are usually too narrow, and its spin splittings have had only one test against measurement (Sakano et al., arXiv:1205.3005)."}, "notes": ["The bands, and so the gap, were made self-consistent with spin–orbit coupling, with no atom moved.", "The crystal has an inversion, which with time reversal keeps every level twofold, so no band's spins are split.", "Coordinates of k are in the reciprocal axes of the conventional cell.", "The remaining notes are on the crystal's structure and ground state.", "In a wide-gap oxide of Ti, V, Nb, Ta, Mo or W, the gap in r²SCAN is typically 0 to 15% below the measured edge of absorption, by our tests."], "structure": {"cell": {"a": 5.567, "b": 5.631, "c": 9.649, "beta": 125.18}, "sites": [["La", "4e", 0.2571, 0.0391, 0.7492], ["Zn", "2a", 0, 0, 0], ["Ti", "2d", 0.5, 0, 0.5], ["O", "4e", 0.1774, 0.0205, 0.2587], ["O", "4e", 0.2622, 0.7019, 0.042], ["O", "4e", 0.3435, 0.2189, 0.0444]], "relaxed_in": "r²SCAN", "starting_structure": "a measured one from the Crystallography Open Database"}, "values": {"r²SCAN_gap_without_the_coupling_eV": 3.36, "r²SCAN_gap_with_the_coupling_eV": 3.36, "valence_top_at": "zone-boundary point k = (0.5, 0, 0)", "conduction_bottom_at": "Γ", "valence_spin_splitting_meV": 0, "valence_spin_splitting_coefficient_α_eV_Å": 0, "conduction_spin_splitting_meV": 0, "conduction_spin_splitting_coefficient_α_eV_Å": 0}, "measured": ["Measured: band gap 3.9 eV (powder, diffuse reflectance)."], "ground_state": {"method": "r²SCAN", "program": "dft", "energy_above_hull_meV_per_atom": 0, "magnetic_order": "none"}, "notes_on_the_results": {"notes": ["Without the coupling, neither edge is a threefold level that lies clear of the other bands, so no split-off energy is given."]}, "run_times": {"this_property": ["r²SCAN+SOC single point with band energies (20 atoms, 36 k-points, with a search for the band edges): 11 min on 16 vCPUs (AMD EPYC)."]}}